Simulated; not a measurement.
{"fragment": "CH3C", "formula": "C2H3", "face": "PtSi(011)", "about": "Part of a network of reactions for the thermal atomic layer deposition of PtSi on itself. The slab was cut from the crystal at rev-vdW-DF2's lattice (a = 5.657, b = 3.626, c = 5.967 Å), and is 8.2 Å thick, with its lowest 50% of atoms held and Si outermost. In rev-vdW-DF2 it had the lowest surface energy of 37 endings of 9 low-index faces that aren't polar, each in its smallest cell, at chemical potentials midway between those of the film's equilibria with its two neighbouring solids. In rev-vdW-DF2's tests of this slab with Cl, CO and an adatom, a finer k-mesh than the energies' moved an energy of adsorption by up to 0.02 eV (1.4%), and more held layers by 0.11 eV (9.7%), where the percentages are of those energies' mean size.", "method": "Plane-wave PAW DFT. rev-vdW-DF2 made the structures and vibrations, from starts that learned potentials proposed, and r²SCAN+rVV10, optB88-vdW and RPBE are single points on those structures. optB88-vdW is close kin to rev-vdW-DF2, so their agreement shows little, and RPBE has no dispersion, so it binds large fragments too weakly. A star marks what is adsorbed. Each fragment is alone in its cell on a clean face, where a film that grows is crowded and rough. Energies are electronic, with no zero-point energy unless they say so. The slab is Pt48Si48, with its lowest 48 atoms held, in a cell of 1.58 nm² by 25 Å, with a dipole correction. Its k-mesh is 2×2 shifted for structures and 2×2 shifted for energies, which are extrapolated from a Gaussian smearing of 0.2 eV. Each energy had a search for lower electronic states. rev-vdW-DF2's also tested for a magnet, and the other methods have spin only where it found one. Free molecules and solids were relaxed in rev-vdW-DF2 too, in cells and meshes of their own, and each method has one cutoff for them and the slab. Atoms count as bonded within 1.22 times the sum of their covalent radii plus 0.1 Å, and hollows of different stacking aren't told apart. Wavenumbers are with the slab held still, so by the reduced mass the stretch of a bond to one of its atoms is too low, by up to about half where that atom is much the lighter.", "search": "The learned potential PET-MAD relaxed 40 starts, which were made by docking it at random sites. It then tried 16 changes to the lowest. Another learned potential relaxed 96 more starts. DFT relaxed 5 of the proposed structures.", "known_errors": ["Against 9 binding energies of H, O and small molecules on Ru, Rh and Ir, derived from measurements, the mean absolute error was 0.33 eV (29% of the mean size) in rev-vdW-DF2, 0.49 (43%) in r²SCAN+rVV10, 0.33 (29%) in optB88-vdW and 0.29 (25%) in RPBE. In rev-vdW-DF2, all of them were too strong. RPBE's error is mostly that of NH₃ and two alkanes, which it binds too weakly or not at all. In rev-vdW-DF2, 7 differences between them of over 0.2 eV (0.61 on average) were 25% off, and 100% had the right sign. So rev-vdW-DF2 missed our pass mark (0.2 eV and 25%, with differences under 50% off and 85% right in sign). Trends between faces are barely tested. No measured case had a halogen, a precursor or a large ligand, or was on Mo or a compound.", "A random 75 early fragments were searched again, about three times as hard and from another seed. In rev-vdW-DF2 that found a state over 0.1 eV lower (3% of a mean formation energy) in 6 of them, by at most 0.8 eV. The larger ones among them had had about 50 to 65 starts on PET-MAD, where later ones have 112."], "first_starts_that_became_something_else_on_PET-MAD": {"C2H2* + H*": 1}, "formation_energy_eV": {"reaction": "2 CH4(g) → CH3C* + 2.5 H2(g)", "rev-vdW-DF2": 2.44, "r²SCAN+rVV10": 2.55, "optB88-vdW": 2.39, "RPBE": 3.07, "range": "0.68 eV, 26% of their mean size (0.16 eV without RPBE)", "signs": "agree"}, "in_rev-vdW-DF2": {"bonded": "C to 1 Pt and 2 Si", "bonds_to_the_slab_Å": {"C1–Si(s)": [1.86, 1.89], "C1–Pt(s)": [2.4]}, "own_bonds_Å": {"C1–C2": 1.49, "C2–H3": 1.1, "C2–H4": 1.1, "C2–H5": 1.1}, "bader_charge_e": -1.29, "bader_charges_e": {"C1": -1.38, "C2": 0.03, "H3": 0.02, "H4": 0.03, "H5": 0.02}, "work_function_eV": {"clean": 5.07, "with_it": 4.81}, "d_band_centre_of_the_bonded_atoms_when_clean_eV": -3.28, "largest_move_of_a_slab_atom_Å": 0.78, "wavenumbers_cm-1": "118 167 192 338 400 564 960 1028 1112 1339 1405 1416 2907 2966 2976", "poses_and_their_eV_above_it_on_the_structures_mesh": [["C to 1 Pt and 2 Si", 0.0], ["C to 2 Si", 0.07], ["C to 1 Pt and 2 Si", 0.09], ["C to 2 Pt and 1 Si", 0.24]], "structure_Å": "C1 0.00 0.00 0.97; C2 0.93 -0.61 1.97; H3 1.87 -0.05 2.04; H4 0.45 -0.60 2.96; H5 1.17 -1.66 1.73; Pt(s) 0.66 0.22 -1.33; Si(s) -0.16 1.78 0.35; Si(s) -1.35 -0.79 -0.04"}, "notes_on_the_results": {"doubts": ["It moves an atom of the slab by 0.78 Å, so it doesn't simply lie on the face as that was cut."]}, "run_times": ["a search for a fragment's poses with the learned potential PET-MAD (101 atoms): 201 s on 16 vCPUs (AMD EPYC).", "relaxations with a learned potential, and not DFT (101 atoms): 12 s on one shared H100.", "rev-vdW-DF2 relaxation of a slab, 6 runs (96 to 101 atoms): 43 to 239 s each on 16 vCPUs (AMD EPYC, Intel Xeon).", "rev-vdW-DF2 single point on a slab, with a search for lower electronic states, 4 runs (96 to 101 atoms): 25 to 523 s each on 16 vCPUs (AMD EPYC).", "r²SCAN+rVV10 single point on a slab, with a search for lower electronic states, 2 runs (96 to 101 atoms): 137 to 179 s each on 16 vCPUs (AMD EPYC).", "optB88-vdW single point on a slab, with a search for lower electronic states, 2 runs (96 to 101 atoms): 42 to 75 s each on 16 vCPUs (AMD EPYC, Intel Xeon).", "RPBE single point on a slab, with a search for lower electronic states, 2 runs (96 to 101 atoms): 25 to 123 s each on 16 vCPUs (AMD EPYC, Intel Xeon).", "rev-vdW-DF2 force constants of an adsorbate by finite differences in the DFT code (101 atoms): 2,212 s on 16 vCPUs (Intel Xeon)."]}